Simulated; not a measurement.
{"formula": "Sb2SiTe4", "space_group": "R-3m", "property": "spin–orbit splittings at the band edges", "method": {"name": "r²SCAN with spin–orbit coupling", "program": "dft", "known_error": "In our tests on 11 semiconductors with no atom heavier than tellurium, r²SCAN's split-off energies were typically 5% under the measured ones (in Carrier and Wei, arXiv:cond-mat/0403409), while its gaps are usually too narrow, and its spin splittings have had only one test against measurement (Sakano et al., arXiv:1205.3005)."}, "notes": ["The bands, and so the gap, were made self-consistent with spin–orbit coupling, with no atom moved.", "The remaining notes are on the crystal's structure and ground state.", "Without spin–orbit coupling, a narrow gap in r²SCAN+rVV10 of a compound of Sb, Te, Hg or Tl can be too wide as well as too narrow.", "With spin–orbit coupling a gap in r²SCAN+rVV10 is usually too narrow, so it needn't be nearer the real one than the gap without."], "values": {"r²SCAN_gap_without_the_coupling_eV": 0.21, "r²SCAN_gap_with_the_coupling_eV": 0.0}, "structure": {"cell": {"a": 4.22, "c": 41.272}, "sites": [["Sb", "6c", 0, 0, 0.4215], ["Si", "3a", 0, 0, 0], ["Te", "6c", 0, 0, 0.13], ["Te", "6c", 0, 0, 0.2947]], "relaxed_in": "r²SCAN+rVV10", "starting_structure": "a calculated one from the Alexandria database"}, "ground_state": {"method": "r²SCAN+rVV10", "program": "dft", "energy_above_hull_meV_per_atom": 110, "magnetic_order": "none"}, "notes_on_the_results": {"notes": ["With the coupling any gap is under 0.05 eV in this functional, so there are no band edges to tell of.", "HSE06 with the coupling keeps a gap, of 0.09 eV."]}, "run_times": {"this_property": ["r²SCAN single point, 2 runs (7 atoms): 5 s (64 k-points) and 7 s (196 k-points) on 4 vCPUs (AMD EPYC).", "r²SCAN single point with band energies, 4 runs (7 atoms, 121 k-points): from 9 s (bands at 29 k-points) to 26 s (bands at 90 k-points) on 4 vCPUs, summing to 54 s.", "r²SCAN+SOC single point with band energies (7 atoms, 100 k-points, with a search for the band edges over many further k-points): 18 s on 16 vCPUs (AMD EPYC).", "Together these used 9.2 vCPU-minutes."]}}